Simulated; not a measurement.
{"formula": "BaCaMgSbP", "space_group": "Cmc2_1", "property": "point defect", "of": {"defect": "P vacancy"}, "method": {"name": "r²SCAN+rVV10 supercell at one k-point, searched from several starting structures in PBEsol, corrected for its size, and set against HSE06's band edges", "program": "VASP 6.6.1, with our DFT code for the band edges and the permittivity, and pydefect 0.10.1 for the correction", "known_error": "Seven anion vacancies' levels were 0.6 eV from measured ones on average; formation energies were 0.5 eV off for Schottky and Frenkel pairs, nearly all in halides, and a like calculation of neutral oxygen vacancies was 0.8 eV off."}, "notes": ["Charges from +3 to −3 were calculated, in a supercell of 50 atoms whose images lie 11.8 Å apart. There, at one mean-value k-point, away from Γ, VASP relaxed 18 defect structures with PBEsol, and then, with r²SCAN+rVV10, the best at each charge that the defect held. A relaxation stops, often at its first step in the second functional, once it is predicted to gain under 4 meV more in the first or 8 meV in the second, and that gain is counted. One that runs out of steps may have up to 50 meV left. The size correction (after Kumagai and Oba) uses a static permittivity of 13.8 to 16.6 by axis.", "The remaining notes are on the crystal's structure and ground state.", "Without spin–orbit coupling, a narrow gap in r²SCAN+rVV10 of a compound of Sb, Te, Hg or Tl can be too wide as well as too narrow."], "caution": "Some of these results are doubtful; see the notes after them.", "structure": {"cell": {"a": 4.514, "b": 17.364, "c": 7.668}, "sites": [["Ba", "4a", 0, 0.2166, 0], ["Ca", "4a", 0, 0.0333, 0.3654], ["Mg", "4a", 0, 0.4073, 0.1951], ["Sb", "4a", 0, 0.4344, 0.5741], ["P", "4a", 0, 0.1574, 0.6087]], "relaxed_in": "r²SCAN+rVV10", "starting_structure": "a calculated one from the Open Quantum Materials Database"}, "values": {"host_band_gap_eV": 1.3, "stable_charges": [2, 1, 0], "transition_levels": [{"charges": "+2/+1", "above_valence_band_eV": 0.21, "below_conduction_band_eV": 1.09}, {"charges": "+1/0", "above_valence_band_eV": 1.06, "below_conduction_band_eV": 0.23}], "formation_energy_with_fermi_level_at_valence_band_top_eV": {"+3": 0.8, "+2": -0.02, "+1": 0.19, "0": 1.26, "-1": 2.83, "-2": 4.55}, "formation_energy_with_fermi_level_in_mid_gap_eV": 0.84, "growth_for_these_energies": {"favours_the_defect": "most", "chemical_potentials_from_elements_at_0_K_eV": {"P": -2.58}, "in_equilibrium_with": ["the phases into which the crystal would decompose, in its place", "solid BaCaMgP₂ from OQMD", "solid BaCaMgSb₂ (structure by analogy)", "solid Ba₂Mg₁₇ from the Materials Project", "solid Ba₅Sb₃ from the Materials Project", "solid BaCa₂Sb₂ (structure by analogy)"]}, "opposite_growth": {"chemical_potentials_from_elements_at_0_K_eV": {"P": -1.6}, "in_equilibrium_with": ["the phases into which the crystal would decompose, in its place", "solid BaCaMgP₂ from OQMD", "solid BaCaMgSb₂ (structure by analogy)", "solid BaCa₂Sb₂ (structure by analogy)", "solid Ba₅Sb₄ from the Materials Project", "solid CaMg₂P₂ (structure by analogy)"], "adds_to_formation_energy_eV": 0.98}, "unpaired_electrons": {"+2": 1, "+1": 0, "0": 1}, "capture_of_a_carrier": {"charge_before": 0, "captures": "hole", "zero_phonon_line_eV": 1.06, "relaxation_energy_eV": 0.22, "mean_phonon_energy_meV": 25, "huang_rhys_factor": 8.6, "classical_barrier_to_nonradiative_capture_eV": 0.83, "emission_peak_if_radiative_eV": 0.85, "emission_width_at_300_K_eV": 0.26}}, "ground_state": {"method": "r²SCAN+rVV10", "program": "our DFT code", "energy_above_hull_meV_per_atom": 21, "magnetic_order": "none"}, "notes_on_the_results": {"notes": ["Aligned by the mean electrostatic potential, HSE06's valence-band top lies 0.21 eV below r²SCAN+rVV10's, and its conduction-band bottom 0.09 eV above r²SCAN+rVV10's, whose gap is 1.00 eV with the supercell's settings. These values leave out spin–orbit coupling, which narrows the ground state's gap by 0.08 eV. Unless it is said below, a deep level stays put while those edges move, so its depth changes by that edge's shift.", "No negative state was found to be stable in the gap (though the crossing (0/−1) lies only 0.27 eV inside the conduction band).", "At a charge of +2, with one unpaired electron, its 2 nearest Mg (at first 2.61 Å away) move about 0.25 Å outwards, its nearest Ca (at first 2.85 Å away) moves about 0.25 Å outwards, and its nearest Ba (at first 3.17 Å away) moves about 0.1 Å outwards. At a charge of +1, its 2 nearest Mg (at first 2.61 Å away) move about 0.05 Å outwards, its nearest Ca (at first 2.85 Å away) moves about 0.1 Å outwards, and its nearest Ba (at first 3.17 Å away) moves by under 0.05 Å on average. At a charge of 0, with one unpaired electron and 65% of the atoms' spin on three Ba and two Mg, its 2 nearest Mg (at first 2.61 Å away) move by under 0.05 Å on average, its nearest Ca (at first 2.85 Å away) moves by under 0.05 Å on average, and its nearest Ba (at first 3.17 Å away) moves about 0.15 Å inwards.", "These energies put the crystal 21 meV per atom above its competing phases of other formulas, which is within the functional's error, so it is taken as level with them, which narrows the chemical potentials' range or fixes them.", "At a charge of 0 the defect can capture a hole from the valence-band top, which frees 1.06 eV. The atoms then move, by 2.5 amu^½ Å in mass-weighted distance, and give 0.22 eV to phonons, so the emission peaks at 0.85 eV. Of that relaxation, 0.09 eV is the correction for the cell's size, mostly for the ions' polarisation beyond it. The motion and its forces are only those within the cell. By the forces that set off that motion, the phonons' mean energy is 25 meV, and so the Huang–Rhys factor is 8.6. That makes the band 0.17 eV wide at half its height in the cold, and 0.26 eV at 300 K. The two states' parabolas cross 0.83 eV up, which is the classical barrier to capture without light. Any error in HSE06's gap passes into these energies. Stiff modes rule the phonons' mean energy, so the Huang–Rhys factor is a lower bound. In our tests in GaN, this method's emission peaks were 0.15 to 0.9 eV too low.", "That near the valence-band top, and at so high a charge, (+2/+1) may not lie in the gap at all, given the error of the correction for the cell's size.", "With the Fermi level at the valence-band top, the formation energy is 6.78 eV at a charge of −3. By these runs that charge is never stable, and in a larger cell the defect may not keep it.", "With the Fermi level less than 0.01 eV above the valence-band top its energy is below zero, so it would form until it had pushed the Fermi level back.", "At a charge of +3, −1 and −2, where it isn't stable, the last carriers may be the band's own, which only so small a cell holds near the defect."]}, "run_times": {"this_property": ["Our DFT code, r²SCAN single point, 2 runs (10 atoms): 9 s (36 k-points) and 18 s (160 k-points) on 4 vCPUs (AMD EPYC).", "Our DFT code, r²SCAN single point with band energies, 2 runs (10 atoms, 36 k-points): 15 s (bands at 17 k-points) and 26 s (bands at 62 k-points) on 4 vCPUs (AMD EPYC).", "Our DFT code, HSE06 single point with band energies (10 atoms, 48 k-points, bands at 1 k-point): 1.9 min on 16 vCPUs (Intel Xeon).", "Our DFT code, r²SCAN single point with band energies (10 atoms, 80 k-points, bands at 4 k-points): 23 s on 4 vCPUs (Intel Xeon).", "Our DFT code, r²SCAN DFPT Γ-point phonons, permittivity and Born charges with their ground state (10 atoms, 80 k-points, 270-point k-mesh for the density and further k-points of its own for the field's response): 2.5 min on 16 vCPUs (Intel Xeon).", "pydefect, finite-size charge corrections, 27 runs: 2 to 4 s each on 4 vCPUs, summing to 61 s.", "Its runs, timed or not, include those on the perfect crystal, and any on an element, but not those behind its hull of competing phases."]}}